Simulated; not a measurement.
{"formula": "MgGaCrO4", "space_group": "P4_122", "property": "effective masses", "method": {"name": "r²SCAN+U without spin–orbit coupling or phonons, as the bare bands' conductivity masses, averaged over each edge's carriers at 300 K", "program": "The DFT code and BoltzTraP2 26.3.1"}, "notes": ["A carrier's mass is the harmonic mean over directions.", "The distance to the next band is the least at one k-point, among the states within 0.1 eV of the edge.", "The moments are held in their order, which a real crystal may have lost at 300 K. Another order, even of nearly the same energy, can halve or double a heavy mass.", "These masses can depend strongly on the U, and with the same U two codes differed by a quarter in one of our tests. Real carriers in such a crystal may hop as small polarons, which are left out.", "The remaining notes are on the crystal's structure and ground state.", "In our tests on oxides, the gap in r²SCAN with a U missed measured ones by 0.5 eV on average, and was about as often too wide as too narrow.", "r²SCAN+U can choose the wrong magnetic order, or give one to a crystal that really has none."], "caution": "Some of these results are doubtful; see the notes after them.", "structure": {"cell": {"a": 5.909, "c": 8.326}, "sites": [["Mg", "4c", 0.2492, 0.2492, 0.375], ["Ga", "4a", 0, 0.2498, 0], ["Cr", "4b", 0.5, 0.2518, 0], ["O", "8d", 0.0234, 0.2495, 0.7613], ["O", "8d", 0.2485, 0.4775, 0.9898]], "relaxed_in": "r²SCAN+U (U = 1 eV on Cr)", "starting_structure": "a calculated one from the Open Quantum Materials Database"}, "values": {"electron_mass_mₑ": 2.9, "electron_masses_by_direction_mₑ": {"in the ab plane": 2.3, "along c": 6.0}, "electron_density_of_states_mass_mₑ": 3.4, "effective_density_of_conduction_states_at_300_K_per_cm3": 1.5e+20, "distance_to_the_next_conduction_band_of_its_spin_eV": 0.0, "hole_mass_mₑ": 24, "hole_masses_by_direction_mₑ": {"in the ab plane": 23, "along c": 27}, "hole_density_of_states_mass_mₑ": 25, "effective_density_of_valence_states_at_300_K_per_cm3": 3.1e+21, "distance_to_the_next_valence_band_of_its_spin_eV": 0.0}, "ground_state": {"method": "r²SCAN+U", "program": "dft", "energy_above_hull_meV_per_atom": 22, "magnetic_order": "antiferromagnetic"}, "notes_on_the_results": {"notes": ["Two bands of one spin meet at the valence top, to within 5 meV.", "The magnetic cell is twice as large as the crystal's primitive cell. That folds the bands, so the next band can be the same one, brought from another wavevector.", "The remaining notes are on the crystal's structure and ground state.", "The crystal lies 22 meV per atom above another structure of this formula, one from OQMD in space group P4_122 too but with its atoms arranged differently."], "on_the_method": {"known_error": "We have no test on magnets or on bands as narrow as its holes', whose masses depend strongly on the functional and the U, and whose real carriers often hop as small polarons."}}, "run_times": {"this_property": ["r²SCAN+U single point with band energies, 8 runs (56 atoms, 96 k-points, spin-polarised): from 31 s (bands at 1 k-point) to 6.0 min (bands at 160 k-points) on 16 vCPUs (AMD EPYC), summing to 28 min.", "BoltzTraP2, band interpolation and Boltzmann transport (56 atoms, 42 bands, 133 irreducible k-points): 8 s on 4 vCPUs (AMD EPYC).", "Together these used 7.6 vCPU-hours."]}}